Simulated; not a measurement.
{"formula": "Sc5Ag4Si6", "space_group": "Immm", "property": "orbital make-up of the electronic states", "method": {"name": "r²SCAN, with Löwdin's projections of the states", "program": "our DFT code", "known_error": "In our tests on 61 crystals, our DFT code and VASP agreed within 0.05 eV on a centre and 1 point on a share nine times in ten, but another choice of orbitals often changes a share by 10 to 60% of itself, and typically moves a centre by 0.1 eV, or by 0.3 for an early metal's d and 0.7 for a metal's p."}, "notes": ["Our DFT code projects the states on free atoms' orbitals, made orthogonal by Löwdin's method, and our own script averages over energy, so counts and shares are approximate.", "A shell's centre is the mean energy of the middle 80% of its filled states, over all its element's atoms, and its marks are the means around their 10% and 90% points. Its count includes its share of the bonds, so a formally empty shell has one too.", "Energies are from the Fermi level, and states are counted down to −12 eV, or −17 for Sc 3d and Si 3p. A shell may have gaps between its marks, so its centre is a mean and needn't be a level. Weight in a distant band can pull a mark far out, and the centre too.", "Densities of states are of both spins, and are converged to about 5%, except beside narrow peaks and in dips. Those at the Fermi level are averaged over about 0.1 eV, so beside a steep edge they take in its tail.", "The rest of the states lies in shells that aren't named, such as most elements' outer s, or in no orbital, as between the atoms. Most metals' empty p shells aren't projected on, so their neighbours' counts and shares take in part of that weight.", "The d shell of Sc is wide enough to take in part of the neighbours' states, so its weight in the filled states and at the Fermi level can be too high."], "caution": "The crystal's structure or ground state is in some doubt; see the notes after the results.", "structure": {"cell": {"a": 4.041, "b": 9.765, "c": 13.379}, "sites": [["Sc", "2a", 0, 0, 0], ["Sc", "4h", 0, 0.1689, 0.5], ["Sc", "4i", 0, 0, 0.2692], ["Ag", "8l", 0, 0.2711, 0.1701], ["Si", "4j", 0.5, 0, 0.4133], ["Si", "8l", 0, 0.3817, 0.3623]], "relaxed_in": "r²SCAN", "starting_structure": "a calculated one, made by putting other elements into a structure from the Materials Project or the Crystallography Open Database and relaxing it with the learned potential PET-OMat"}, "values": {"filled_shells": {"Sc 3d": {"electrons_per_atom": 1.9, "centre_eV": -2.24, "lower_mark_eV": -6.7, "upper_mark_eV": -0.2}, "Ag 4d": {"electrons_per_atom": 9.7, "centre_eV": -6.12, "lower_mark_eV": -7.1, "upper_mark_eV": -4.7}, "Si 3p": {"electrons_per_atom": 3.3, "centre_eV": -3.6, "lower_mark_eV": -7.2, "upper_mark_eV": -1.3}}, "states_at_the_fermi_level_per_eV_per_atom": 0.42, "mean_states_per_eV_per_atom_in_ranges_from_the_fermi_level": {"−1.5 to 0 eV": 0.32, "−0.3 to 0 eV": 0.46, "0 to 0.3 eV": 0.44, "0 to 1.5 eV": 0.62}, "shares_at_the_fermi_level_percent": {"Sc 3d": 68, "Si 3p": 15, "Ag 4d": 4, "the rest": 14}, "states_at_the_fermi_level_per_eV_per_atom_of_its_element": {"Sc 3d": 0.85, "Ag 4d": 0.06, "Si 3p": 0.16}}, "ground_state": {"method": "r²SCAN", "program": "our DFT code", "energy_above_hull_meV_per_atom": 58, "magnetic_order": "ferromagnetic", "kind_of_order_is_decided_in_this_method": false}, "notes_on_the_results": {"notes": ["Within 1.5 eV of the Fermi level the density of states, per eV and atom and averaged over about 0.1 eV, is highest (0.93) at +1.05 eV. Within 1.5 eV of the Fermi level it is lowest (0.20) at −0.85 eV.", "The remaining notes are on the crystal's structure and ground state.", "The magnetic order is undecided, since the lowest states are too close to rank with confidence. DFT often gives a metal weak moments that the real one lacks, so this one's may not be real."]}, "run_times": {"this_property": ["Our DFT code, r²SCAN single point with density of states (15 atoms, 10×10×10 k-mesh, 18×18×18 k-mesh for the density of states, spin-polarised): 5.3 min on 16 vCPUs (AMD EPYC)."]}}